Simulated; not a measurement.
{"material": "amorphous Co₇₆Cr₁₂P₁₂", "nominal_atomic_percent": {"Co": 76.0, "Cr": 12.0, "P": 12.0}, "how_its_cells_were_made": "The learned potential PET-OMat-S 1.0 cooled 4 melts of about 100 atoms (starting temperature 1600 to 1800 K) at 18 to 160 K/ps, with its pressure corrected to DFT's, to 45% of their starting temperature, and then to 300 K in a few ps. VASP, in r²SCAN at one k-point, with collinear spin from a ferromagnetic start, then relaxed each glass's atoms and volume at 0 K. So fast a quench leaves more disorder than a real glass has, and the composition may really crystallise or unmix.", "cell": "Number 1 of 4. One cell's values scatter about the glass's.", "atoms_in_the_cell": {"Co": 76, "Cr": 12, "P": 12}, "structure": {"method": "A learned potential's quench, relaxed in r²SCAN by VASP.", "cubic_cell_side_angstrom": 10.4, "positions_angstrom": {"Co": [[4.09, 3.99, 2.64], [2.05, 8.2, 2.38], [4.49, 9.83, 6.51], [7.07, 4.66, 8.77], [6.24, 6.22, 2.71], [5.45, 6.32, 9.71], [9.72, 2.2, 1.59], [7.66, 6.98, 8.63], [7.56, 3.56, 6.07], [1.32, 9.62, 4.28], [0.32, 9.83, 8.36], [9.3, 10.08, 4.14], [2.54, 0.52, 7.89], [4.27, 1.93, 7.2], [1.52, 5.11, 10.0], [8.39, 9.11, 7.74], [2.25, 5.52, 1.81], [9.58, 5.55, 9.27], [3.62, 6.53, 3.46], [7.18, 8.53, 3.22], [1.33, 9.07, 10.34], [5.33, 10.01, 4.07], [2.35, 4.57, 4.11], [5.77, 5.83, 7.13], [3.45, 8.74, 4.58], [3.21, 8.68, 8.53], [10.02, 3.11, 5.94], [3.32, 5.98, 8.63], [8.12, 3.29, 10.4], [10.05, 4.8, 1.15], [1.2, 7.25, 8.98], [1.84, 7.14, 4.78], [10.02, 7.35, 7.3], [6.78, 7.91, 0.91], [7.23, 9.42, 5.57], [0.84, 0.65, 6.08], [1.58, 3.23, 1.41], [8.92, 3.33, 8.07], [0.21, 3.73, 3.3], [1.84, 8.87, 6.59], [1.92, 2.74, 6.08], [8.79, 1.02, 8.89], [0.67, 4.65, 7.76], [4.92, 0.15, 9.09], [4.8, 4.0, 8.62], [6.65, 0.26, 7.54], [4.88, 5.23, 4.79], [3.63, 4.14, 0.21], [7.11, 9.48, 9.66], [0.07, 3.2, 9.86], [4.99, 1.75, 3.06], [8.46, 2.3, 4.0], [2.38, 2.23, 3.45], [2.38, 3.27, 8.52], [6.34, 3.66, 3.74], [3.32, 10.39, 2.94], [3.15, 0.79, 5.22], [8.74, 7.1, 2.11], [4.07, 2.97, 4.86], [7.26, 5.81, 4.75], [7.23, 2.15, 1.93], [1.45, 1.26, 10.06], [8.73, 5.44, 6.86], [8.2, 4.47, 2.54], [0.6, 6.96, 0.85], [6.67, 2.38, 8.19], [3.79, 7.29, 6.49], [3.4, 1.84, 1.36], [0.46, 1.96, 7.91], [8.54, 9.86, 1.67], [0.59, 5.28, 5.53], [4.66, 8.3, 2.36], [6.09, 4.26, 1.23], [5.47, 2.44, 0.07], [0.31, 1.59, 4.1], [3.1, 7.29, 0.3]], "Cr": [[9.24, 7.48, 4.76], [5.84, 10.35, 1.42], [7.75, 5.78, 0.44], [0.33, 6.19, 3.21], [1.0, 0.31, 2.01], [5.72, 8.27, 7.81], [9.21, 8.14, 10.14], [5.62, 7.64, 4.95], [3.23, 4.74, 6.54], [6.15, 1.52, 5.45], [8.69, 1.07, 6.36], [3.3, 9.92, 0.64]], "P": [[1.76, 6.57, 6.94], [9.98, 0.09, 0.09], [7.46, 7.3, 6.42], [9.04, 4.64, 4.63], [5.45, 3.67, 6.46], [7.14, 1.18, 10.24], [4.98, 8.56, 10.14], [3.61, 1.82, 9.55], [7.29, 0.45, 3.47], [9.93, 9.33, 6.16], [10.22, 8.63, 2.68], [4.51, 5.91, 1.36]]}}, "density": {"method": "The volume that VASP's r²SCAN gave after the learned potential's quench.", "known_error": "Against 31 measured amorphous metals it was 3% high on average, and its root-mean-square error in a change was 9%.", "g_per_cm3": 8.08}}